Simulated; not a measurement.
{"step": "RuO(OH)* + H* → RuO* + H2O*", "face": "RuAl(110)", "about": "Part of a network of reactions for the thermal atomic layer deposition of RuAl on itself. The slab was cut from the crystal at rev-vdW-DF2's lattice (a = 2.993 Å), and is 6.3 Å thick, with its lowest 50% of atoms held and Al and Ru outermost. In rev-vdW-DF2 its surface energy is 42% above that of the lowest face that was tried, (100), at chemical potentials midway between those of the film's equilibria with its two neighbouring solids. In rev-vdW-DF2's tests of this slab with Cl, CO and an adatom, a finer k-mesh than the energies' moved an energy of adsorption by up to 0.007 eV (0.4%), a wider cell (where the site was the same) by 0.01 eV (0.6%), and more held layers by 0.05 eV (2.7%), where the percentages are of those energies' mean size. The clean slab has no moment in rev-vdW-DF2, but r²SCAN+rVV10 has a magnetic state that is 1 meV an atom lower, which isn't used.", "method": "Plane-wave PAW DFT in our DFT code. rev-vdW-DF2 made the structures and vibrations, from starts that learned potentials proposed, and r²SCAN+rVV10, optB88-vdW and RPBE are single points on those structures. optB88-vdW is close kin to rev-vdW-DF2, so their agreement shows little, and RPBE has no dispersion, so it binds large fragments too weakly. A star marks what is adsorbed. Each fragment is alone in its cell on a clean face, where a film that grows is crowded and rough. Energies are electronic, with no zero-point energy unless they say so. The slab is Al32Ru32, with its lowest 32 atoms held, in a cell of 1.01 nm² by 22.5 Å, with a dipole correction. Its k-mesh is 2×2 shifted for structures and 3×3 for energies, which are extrapolated from a Gaussian smearing of 0.2 eV. Each energy had a search for lower electronic states. rev-vdW-DF2's also tested for a magnet, and the other methods have spin only where it found one. Wavenumbers are with the slab held still, so by the reduced mass the stretch of a bond to one of its atoms is too low, by up to about half where that atom is much the lighter. Reactants and products are each at their lowest found, and apart, from runs that aren't among those timed here. Atoms count as bonded within 1.22 times the sum of their covalent radii plus 0.1 Å, and hollows of different stacking aren't told apart.", "search": "The learned potential PET-MAD began 36 scans and 80 guesses with the bonds half made, and refined the lowest. Another learned potential climbed from 32 copies of the lowest tops. DFT tried 3 of the lowest paths, and a lower one may exist. Moves between sites and conformers are taken to be faster than the step. One calculator jumped between all these structures, which is the likely cause of any warning on its trajectory's energy.", "known_errors": ["Against 15 barriers of small molecules on Ru, Rh, Ir and NiAl, derived from measurements (three are those of functionals that match molecular beams, one of them RPBE), the mean absolute error was 0.41 eV (46% of the mean size) in rev-vdW-DF2, 0.50 (55%) in r²SCAN+rVV10, 0.35 (39%) in optB88-vdW and 0.16 (18%) in RPBE. On average rev-vdW-DF2 put the 7 from the gas 0.56 eV (77%) too low, the 5 splittings on the surface 0.29 eV (31%) too low and the 3 recombinations 0.28 eV (22%) too high. In rev-vdW-DF2, 29 differences between them of over 0.2 eV (0.87 on average) were 58% off, and 86% had the right sign. So rev-vdW-DF2 missed our pass mark (0.2 eV and 25%, with differences under 50% off and 85% right in sign). RPBE met it. Trends between faces are barely tested. No measured case had a halogen, a precursor or a large ligand, or was on Mo or a silicide.", "In all 26 whole reactions that were checked against tabulated enthalpies (of metal halides, carbonyls and RuO₄), all four methods put the way from the gaseous precursor to the film too far uphill, by a mean 1.6 to 1.9 eV a molecule (47% to 57% of the mean size). Their spread doesn't show this error, and how it's shared among the steps is unknown.", "A random 162 steps were searched again on PET-MAD alone, about three times as hard and from another seed. In rev-vdW-DF2 its top was over 0.1 eV lower (about 14% of a typical barrier) in 24, and that much higher in 11. Only 10 of the lower ones were converged saddles that lead to the products, and those were at most 0.5 eV lower.", "As a test of the program alone, VASP made r²SCAN+rVV10 single points on the same structures for 1099 steps of smaller fragments without spin. Its barriers differed from our DFT code's by a mean 0.004 eV (0.6% of their mean size), and by at most 0.03."], "outcome": "The top is a saddle that was converged on DFT's forces, with a negative curvature along its mode. DFT relaxations from its two sides gave the structures before and after it. Those could stop at 0.05 eV/Å, so either may be a shelf and no true minimum. It's the highest point of a path of several stages, not all of which DFT followed.", "top_above_the_reactants_eV": {"r²SCAN+rVV10": 1.91, "optB88-vdW": 1.84, "RPBE": 1.68}, "reaction_energy_eV": {"rev-vdW-DF2": 1.18, "r²SCAN+rVV10": 1.33, "optB88-vdW": 1.27, "RPBE": 0.66, "range": "0.67 eV, 60% of their mean size (0.15 eV without RPBE)", "signs": "agree"}, "rates": {"about": "By transition-state theory, at kT/h over the highest in free energy of the top and the two sides, with no tunnelling, diffusion or count of equivalent paths. Where two fragments meet, a constant is per site, and is to be multiplied by both coverages. The adsorbate's atoms vibrate harmonically on a rigid slab, with imaginary modes and those under 50 cm⁻¹ raised to that, which understates the entropy of what is loosely bound.", "°C": [200, 300, 400], "forward": {"rev-vdW-DF2_zero_point_change_to_the_top_eV": -0.1, "rev-vdW-DF2_prefactor_over_the_top_at_300_°C_per_s": "4.3e+13", "log10_rate_constant_per_s": {"rev-vdW-DF2": [-4.4, -1.1, 1.1], "r²SCAN+rVV10": [-5.7, -2.3, 0.2], "optB88-vdW": [-5.0, -1.7, 0.7], "RPBE": [-3.3, -0.3, 1.9], "range": [2.4, 2.0, 1.7], "range_without_RPBE": [1.3, 1.2, 0.9]}}, "backward": {"rev-vdW-DF2_zero_point_change_to_the_top_eV": -0.19, "rev-vdW-DF2_prefactor_over_the_top_at_300_°C_per_s": "1.3e+11", "log10_rate_constant_per_s": {"rev-vdW-DF2": [6.7, 7.4, 8.0], "r²SCAN+rVV10": [7.0, 7.7, 8.2], "optB88-vdW": [7.1, 7.8, 8.3], "RPBE": [2.2, 3.7, 4.8], "range": [4.9, 4.1, 3.5], "range_without_RPBE": [0.4, 0.4, 0.3]}}}, "in_rev-vdW-DF2": {"apart": {"RuO(OH)*": "Ru to 3 Al and 2 Ru; O to 1 Al; O to 1 Al and 1 Ru", "H*": "H to 2 Ru", "RuO*": "Ru to 2 Al and 2 Ru", "H2O*": "O to 1 Ru"}, "along_the_path": {"before": {"eV_against_the_top_on_the_structures_mesh": -1.73, "parting_Ru1–O2_Å": 2.16, "forming_O2–H5_Å": 3.11, "bonded": "Ru to 3 Al and 2 Ru; O to 1 Al; O to 1 Al and 1 Ru; H to 2 Ru"}, "top": {"eV_against_the_top_on_the_structures_mesh": 0.0, "parting_Ru1–O2_Å": 3.44, "forming_O2–H5_Å": 1.3, "bonded": "Ru to 2 Al and 2 Ru; O to 1 Al; O to 1 Al and 1 Ru"}, "after": {"eV_against_the_top_on_the_structures_mesh": -1.04, "parting_Ru1–O2_Å": 2.18, "forming_O2–H5_Å": 0.99, "bonded": "Ru to 2 Al and 2 Ru; O to 1 Al and 1 Ru"}}, "at_the_top": {"bonds_to_the_slab_Å": {"Ru1–Ru(s)": [2.26, 2.63], "Ru1–Al(s)": [2.47, 3.02], "O2–Al(s)": [1.93], "O4–Al(s)": [1.86], "O4–Ru(s)": [2.04]}, "own_bonds_Å": {"O2–H3": 0.98, "Ru1–O4": 1.97}, "bader_charge_e": -1.79, "bader_charges_e": {"Ru1": -0.11, "O2": -1.23, "H3": 0.55, "O4": -1.16, "H5": 0.17}, "work_function_eV": {"clean": 4.91, "with_it": 4.61}, "d_band_centre_of_the_bonded_atoms_when_clean_eV": -0.83, "largest_move_of_a_slab_atom_Å": 0.23, "wavenumbers_cm-1": "1207i 81 111 143 168 204 324 377 392 427 491 574 810 1106 3528", "structure_Å": "Ru1 0.00 0.00 1.68; O2 -3.34 -0.73 2.02; H3 -3.78 -1.43 2.55; O4 1.96 0.07 1.51; H5 -4.26 -0.10 1.35; Al(s) -1.17 1.41 0.02; Al(s) 2.35 -1.16 0.18; Ru(s) -0.44 -1.32 -0.11; Ru(s) 1.50 1.44 0.06; Al(s) -2.93 -1.13 0.17"}}, "run_times": ["a search for a fragment's poses with the learned potential PET-MAD (68 atoms): 357 s on 16 vCPUs (AMD EPYC).", "a search for a step's saddles with the learned potential PET-MAD (69 atoms): 2,781 s on 16 vCPUs (Intel Xeon).", "rev-vdW-DF2 search for a saddle and its ends in our DFT code, with the learned potential PET-MAD choosing the steps (69 atoms): 1,974 s on 16 vCPUs (Intel Xeon).", "rev-vdW-DF2 relaxation of a slab in our DFT code (64 atoms): 22 s on 16 vCPUs (AMD EPYC).", "rev-vdW-DF2 single point on a slab in our DFT code, with a search for lower electronic states, 3 runs (64 to 69 atoms): 40 to 566 s each on 16 vCPUs (Intel Xeon).", "r²SCAN+rVV10 single point on a slab in our DFT code, with a search for lower electronic states, 2 runs (64 to 69 atoms): 60 to 213 s each on 16 vCPUs (AMD EPYC).", "optB88-vdW single point on a slab in our DFT code, with a search for lower electronic states, 2 runs (64 to 69 atoms): 61 to 85 s each on 16 vCPUs (Intel Xeon).", "RPBE single point on a slab in our DFT code, with a search for lower electronic states, 2 runs (64 to 69 atoms): 22 to 54 s each on 16 vCPUs (Intel Xeon).", "searches for saddles and their ends with a learned potential, and not DFT (69 atoms): 22 s on one shared H100.", "rev-vdW-DF2 force constants of an adsorbate by finite differences in our DFT code (69 atoms): 466 s on 16 vCPUs (Intel Xeon)."]}